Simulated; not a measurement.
{"formula": "La3Sc2Se7", "space_group": "C2/m", "property": "relaxed structure and formation energy", "method": {"name": "r²SCAN+rVV10", "program": "dft"}, "notes": ["A learned potential took the relaxation's first steps, and DFT finished it. No distortion of lower symmetry was looked for, except any that an order of spins or orbitals brings, so the crystal may be unstable against one.", "The hull is built from a list of measured and predicted phases of these elements, in the same method. Most of those were relaxed by a learned potential and then loosely by DFT, which in a few left the potential's cell as it was.", "In our tests the cohesive energies of 22 transition metals missed by 0.4 eV per atom on average, and a compound carries its elements' errors in proportion.", "The states at the Fermi level are averaged over about 0.1 eV.", "A label such as La1 counts that element's sites, in the structure's order.", "The formation energy is relative to double hcp La, hcp Sc (ferromagnetic in r²SCAN+rVV10, unlike the real metal; the moments lower that metal by about 40 meV per Sc atom) and trigonal Se.", "Our list of phases has no other structure of this formula, so none was compared."], "values": {"formation_energy_eV_per_atom": -2.178, "energy_above_hull_meV_per_atom": 37, "cohesive_energy_eV_per_atom": 5.51, "band_gap_eV": 0.0, "states_at_fermi_level_per_eV_per_atom": 0.14, "unenhanced_sommerfeld_coefficient_mJ_per_K2_per_mol_of_atoms": 0.34, "density_g_per_cm3": 5.59, "volume_Å3_per_atom": 26.23, "magnetic_order": "none", "dimensions_of_bonding": 3, "is_polar": false, "nearest_neighbours_Å": {"Sc–Se": 2.63, "La–Se": 2.93}, "neighbours": {"La1": "6 Se (2 at 2.93 and 4 at 2.94 Å) [LaSe₆ octahedron]", "La2": "8 Se at 2.98 to 3.69 Å [1 more Se at 4.40 Å]", "Sc": "6 Se at 2.63 to 2.81 Å [ScSe₆ octahedron, angles 85 to 95°]", "Se1": "4 Sc at 2.76 Å and 2 La at 3.69 Å", "Se2": "1 Sc at 2.63 Å and 3 La (1 at 2.93 and 2 at 2.98 Å)", "Se3": "3 Sc (1 at 2.70 and 2 at 2.81 Å) and 2 La at 3.12 Å", "Se4": "5 La (2 at 2.94, 2 at 3.04 and 1 at 3.48 Å)"}, "shortest_distances_of_other_pairs_Å": {"Sc–Sc": 3.73}, "lowest_mixture_of_other_formulas": [{"formula": "La3ScSe6", "space_group": "Pnnm", "share_of_atoms": 0.741, "formation_energy_eV_per_atom": -2.281, "structure_is_by_analogy": true}, {"formula": "Sc5Se6", "space_group": "C2/m", "share_of_atoms": 0.204, "formation_energy_eV_per_atom": -1.963, "structure_is_from": "Alexandria"}, {"formula": "LaSe", "space_group": "Fm-3m", "share_of_atoms": 0.056, "formation_energy_eV_per_atom": -2.274, "structure_is_from": "the Materials Project"}], "energy_above_that_mixture_meV_per_atom": 37}, "structure": {"cell": {"a": 13.148, "b": 4.06, "c": 12.274, "beta": 106.1}, "sites": [["La", "2a", 0, 0, 0], ["La", "4i", 0.3084, 0, 0.216], ["Sc", "4i", 0.1122, 0, 0.4344], ["Se", "2d", 0, 0.5, 0.5], ["Se", "4i", 0.0222, 0, 0.7687], ["Se", "4i", 0.2687, 0, 0.6307], ["Se", "4i", 0.332, 0, 0.9407]], "relaxed_in": "r²SCAN+rVV10", "before_relaxation": {"source": "a calculated one, made by putting other elements into a structure from the Materials Project or the Crystallography Open Database and relaxing it with the learned potential PET-OMat", "space_group": "C2/m", "cell": {"a": 13.206, "b": 4.093, "c": 12.372, "beta": 106.15}, "sites": [["La", "2a", 0, 0, 0], ["La", "4i", 0.3078, 0, 0.2182], ["Sc", "4i", 0.1116, 0, 0.4342], ["Se", "2d", 0, 0.5, 0.5], ["Se", "4i", 0.0241, 0, 0.7695], ["Se", "4i", 0.268, 0, 0.6302], ["Se", "4i", 0.332, 0, 0.9389]]}}, "notes_on_the_results": {"notes": ["Through its 6 Se, La1 shares edges with 8 La, and corners with 4 La (La–Se–La 154°) and 2 Sc. Through its 8 Se, La2 shares faces with 2 La, edges with 5 La and 5 Sc, and corners with 3 La and 2 Sc. Through its 6 Se, Sc shares edges with 5 La and 5 Sc, and corners with 3 La and 2 Sc (Sc–Se–Sc 180°).", "No lower state came from starting with parallel spins."], "on_the_method": {"known_error": "On compounds with a large volume per atom in our tests, it missed measured formation enthalpies by 0.06 eV per atom and volumes by 1.7% on average. Its competing phases and elements may have used any of our builds. Put on one zero, their energies agreed within 0.13 meV per atom in nine of ten, but about one magnetic run in fifty ended in another state."}}, "run_times": {"relaxation_and_ground_state": ["The learned potential PET-MAD, first guess at the structure, which DFT may not use (12 atoms): 12 s on 4 vCPUs (AMD EPYC).", "r²SCAN+rVV10 single point (12 atoms, 36 k-points, spin-polarised): 24 s on 4 vCPUs (AMD EPYC).", "r²SCAN+rVV10 single point, 4 runs (12 atoms): from 7 s (120 k-points, spin-polarised, light settings) to 12 s (288 k-points) on 16 vCPUs (AMD EPYC), summing to 39 s.", "r²SCAN+rVV10 relaxation (12 atoms, 120 k-points, 6 steps): 16 s on 16 vCPUs (AMD EPYC).", "r²SCAN+rVV10 single point with band energies (12 atoms, 150 k-points, bands at 236 k-points): 30 s on 16 vCPUs (AMD EPYC).", "Together these used 25 vCPU-minutes."]}}